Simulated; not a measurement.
{"formula": "TaRuB", "space_group": "Pbam", "property": "Mössbauer parameters", "of": {"nucleus": "99Ru"}, "method": {"name": "r²SCAN", "program": "our DFT code", "known_error": "In our tests its isomer shifts missed 11 measured ones by 0.06 mm/s on average, of a range of 1.9."}, "notes": ["The parameters are for atoms at rest. Velocities are for the γ ray of 89.4 keV. The coupling is eQVzz, for the excited level's tabulated quadrupole moment Q of +231 mb (Stone, IAEA, INDC(NDS)-0833, 2021). A site's number counts its element's sites in the structure's order.", "The isomer shift is against Ru metal, from the density at the nucleus by a straight line that is fitted to the measured shifts of 11 sites. Four of those are complex ions, which we calculated in salts of our own choice. We haven't compared this nucleus's calculated couplings with measured ones.", "Spin–orbit coupling is left out, which can move the gradients at and beside Ta. In our tests it moved some heavy elements' by next to nothing, and Bi's in Bi₂Se₃ by over half."], "caution": "The crystal's structure or ground state is in some doubt; see the notes after the results.", "structure": {"cell": {"a": 8.966, "b": 15.577, "c": 3.11}, "sites": [["Ta", "4g", 0.0144, 0.0945, 0], ["Ta", "4g", 0.1872, 0.7032, 0], ["Ta", "4g", 0.199, 0.4953, 0], ["Ru", "4h", 0.0159, 0.5947, 0.5], ["Ru", "4h", 0.0617, 0.235, 0.5], ["Ru", "4h", 0.2211, 0.8557, 0.5], ["B", "4g", 0.1088, 0.3322, 0], ["B", "4h", 0.1048, 0.9972, 0.5], ["B", "4h", 0.2141, 0.0989, 0.5]], "relaxed_in": "r²SCAN", "starting_structure": "a calculated one from the Materials Project"}, "values": {"sites": {"Ru1": {"isomer_shift_mm_per_s": -0.13, "quadrupole_coupling_mm_per_s": 0.48, "Vzz_1e21_V_per_m2": 6.17, "asymmetry": 0.45, "Vzz_axis": "along c"}, "Ru2": {"isomer_shift_mm_per_s": -0.13, "quadrupole_coupling_mm_per_s": -0.57, "Vzz_1e21_V_per_m2": -7.42, "asymmetry": 0.8, "Vzz_axis": "at 52° to its shortest bond (to B)"}, "Ru3": {"isomer_shift_mm_per_s": -0.12, "quadrupole_coupling_mm_per_s": 0.51, "Vzz_1e21_V_per_m2": 6.57, "asymmetry": 0.65, "Vzz_axis": "along c"}}, "mean_isomer_shift_mm_per_s": -0.13}, "ground_state": {"method": "r²SCAN", "program": "our DFT code", "energy_above_hull_meV_per_atom": 0, "magnetic_order": "none"}, "notes_on_the_results": {"notes": ["By Löwdin's projections, Ru1's d orbitals hold 7.23 electrons, and dxy + dx²−y² − (dxz + dyz)/2 − dz² is 0.00, with z along the axis of Vzz; Ru2's d orbitals hold 7.23 electrons, and dxy + dx²−y² − (dxz + dyz)/2 − dz² is −0.02, with z along the axis of Vzz; Ru3's d orbitals hold 7.23 electrons, and dxy + dx²−y² − (dxz + dyz)/2 − dz² is +0.01, with z along the axis of Vzz. These counts move charge from anions to cations, so they compare only between sites with like neighbours, and to about 0.03 electron. A positive imbalance makes Vzz more positive, but uneven p orbitals, which aren't counted, often outweigh it.", "The remaining notes are on the crystal's structure and ground state.", "Only estimates put some other structures of this formula higher, so one may still be lower. They rest partly on a stored DFT result in ABINIT's r²SCAN, shifted by a fit to the scale of our DFT code's r²SCAN, and partly on a structure that a learned potential relaxed, and DFT didn't."]}, "run_times": {"this_property": ["Our DFT code, r²SCAN single point with electric field gradients, 2 runs (36 atoms): 24 s (120 k-points) and 34 s (252 k-points) on 16 vCPUs (AMD EPYC).", "Our DFT code, r²SCAN single point (36 atoms, 192 k-points): 43 s on 16 vCPUs (AMD EPYC).", "Together these used 27 vCPU-minutes."]}}